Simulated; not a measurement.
{"formula": "CsRb3Th2Te6", "space_group": "C2/m", "property": "electric field gradients and quadrupole couplings", "method": {"name": "r²SCAN+rVV10", "program": "dft", "known_error": "In our tests on 74 crystals, 83 quadrupole couplings of various elements lay typically 10% from the measured ones, and within 25% four times in five, though small ones can be far off."}, "notes": ["The gradients are for atoms at rest. Vzz is the tensor's principal value of largest size. A coupling is the size of eQVzz/h, for the isotope's tabulated quadrupole moment Q (Stone, IAEA, INDC(NDS)-0833, 2021). A site's number counts its element's sites in the structure's order.", "Spin–orbit coupling is left out, which can move the gradients at and beside Th and Te. In our tests it moved some heavy elements' by next to nothing, and Bi's in Bi₂Se₃ by over half.", "We haven't compared a gradient at Th with measurement, so the known error doesn't cover it.", "The remaining notes are on the crystal's structure and ground state.", "The gap in r²SCAN+rVV10 is typically 20 to 30% too narrow, by our tests.", "With spin–orbit coupling a gap in r²SCAN+rVV10 is usually too narrow, so it needn't be nearer the real one than the gap without."], "caution": "Some of these results are doubtful; see the notes after them.", "values": {"sites": {"Cs": {"Vzz_1e21_V_per_m2": -8.97, "asymmetry": 0.77, "isotope": "133Cs", "quadrupole_coupling_size_MHz": 0.744, "highest_NQR_line_MHz": 0.149}, "Rb1": {"Vzz_1e21_V_per_m2": 6.04, "asymmetry": 0.37, "Vzz_axis": "at 84° to its shortest bond (to Te)", "isotope": "87Rb", "quadrupole_coupling_size_MHz": 19.5, "highest_NQR_line_MHz": 9.96}, "Rb2": {"Vzz_1e21_V_per_m2": 3.21, "asymmetry": 0.92, "Vzz_axis": "along b", "isotope": "87Rb", "quadrupole_coupling_size_MHz": 10.4, "highest_NQR_line_MHz": 5.87}, "Th": {"Vzz_1e21_V_per_m2": -12.9, "asymmetry": 0.71, "isotope": "229Th", "quadrupole_coupling_size_MHz": 971, "highest_NQR_line_MHz": 270}, "Te1": {"Vzz_1e21_V_per_m2": -7.49, "asymmetry": 0.16}, "Te2": {"Vzz_1e21_V_per_m2": -3.88, "asymmetry": 0.27}, "Te3": {"Vzz_1e21_V_per_m2": 2.79, "asymmetry": 0.91}}}, "structure": {"cell": {"a": 21.647, "b": 4.71, "c": 10.373, "beta": 104.12}, "sites": [["Cs", "2a", 0, 0, 0], ["Rb", "2c", 0, 0, 0.5], ["Rb", "4i", 0.3477, 0, 0.1652], ["Th", "4i", 0.3318, 0, 0.6627], ["Te", "4i", 0.1791, 0, 0.14], ["Te", "4i", 0.1776, 0, 0.5557], ["Te", "4i", 0.4731, 0, 0.725]], "relaxed_in": "r²SCAN+rVV10", "starting_structure": "a calculated one from the Alexandria database"}, "ground_state": {"method": "r²SCAN+rVV10", "program": "dft", "energy_above_hull_meV_per_atom": 43, "magnetic_order": "none"}, "notes_on_the_results": {"notes": ["Where the asymmetry is near 1, Vzz's sign and axis say little."]}, "run_times": {"this_property": ["r²SCAN+rVV10 single point with electric field gradients (12 atoms, 96 k-points): 10 s on 16 vCPUs (AMD EPYC)."]}}